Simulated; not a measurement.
{"formula": "CoMn2S4", "space_group": "Fd-3m", "property": "magnetocrystalline anisotropy and orbital moments", "method": {"name": "r²SCAN with spin–orbit coupling, by second variation with a local stand-in for r²SCAN's exchange–correlation kernel in the spins' response", "program": "dft", "known_error": "We haven't tested its orbital moments against measurements."}, "notes": ["In the calculated order, spins are parallel out to 3.50 Å, and opposed in all of the Co–Mn pairs at 4.10 Å and in none of the Co–Co pairs at 4.29 Å. The real crystal's pattern can be another.", "Orbital moments are means over a site's atoms, within atomic spheres, in second variation, and positive where parallel to the atom's spin.", "The finest k-mesh has 216 points, with 137 empty bands and a smearing of 0.1 eV.", "The remaining notes are on the crystal's structure and ground state.", "Without a U, r²SCAN can turn an insulating sulfide or selenide with moments into a metal, as r²SCAN did GaV₄S₈ in our tests, though most such metals had no gap in HSE06 either.", "r²SCAN can give a metal moments that are too large, or that the real one lacks, and can choose the wrong order."], "caution": "The crystal's structure or ground state is in some doubt; see the notes after the results.", "structure": {"origin_choice": 2, "cell": {"a": 9.902}, "sites": [["Co", "8a", 0.125, 0.125, 0.125], ["Mn", "16d", 0.5, 0.5, 0.5], ["S", "32e", 0.2545, 0.2545, 0.2545]], "relaxed_in": "r²SCAN", "starting_structure": "a calculated one, made by putting other elements into a structure from the Materials Project or the Crystallography Open Database and relaxing it with the learned potential PET-OMat"}, "values": {"anisotropy_constant_MJ_per_m3": null, "spin_magnetisation_T": 0.48, "orbital_moments_μB": {"spins along a": {"Co": 0.087}}}, "ground_state": {"method": "r²SCAN", "program": "dft", "energy_above_hull_meV_per_atom": 4, "magnetic_order": "ferrimagnetic"}, "notes_on_the_results": {"notes": ["Spin–orbit coupling is added to the collinear state by second variation. In r²SCAN the spin moments within atomic spheres are Co −2.17, Mn 3.70, S −0.12 μB.", "The crystal and its order are cubic, so to second order in the coupling no direction is favoured. The fourth-order constant that is left isn't calculated. In a metal it is usually some hundredths of a MJ/m³, but can be much more where an atom has a large orbital moment.", "The remaining notes are on the crystal's structure and ground state.", "Learned potentials relaxed some other structures of this formula and put them higher, and DFT didn't calculate them, so one may still be lower."]}, "run_times": {"this_property": ["r²SCAN single point with force-theorem magnetic anisotropy (14 atoms, 6×6×6 k-mesh, spin-polarised): 24 s on 16 vCPUs (AMD EPYC)."]}}